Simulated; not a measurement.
{"formula": "CaZrSi2O7", "space_group": "C2", "property": "spontaneous polarisation and its reversal", "method": {"name": "r²SCAN, by the Berry phase along a path from a relaxed non-polar structure, at 0 K", "program": "The DFT code, with our own scripts for that structure, the path, the branch and the barrier", "known_error": "The error of these figures isn't known, since our tests against measurement counted no such run."}, "notes": ["Of two far references that were found, DFT was given only the one that a learned potential, PET-OMat, chose after relaxing each itself. No value here is the potential's.", "References were sought only in the crystal's primitive cell. An antipolar order that needs a larger cell wasn't tried, and could lie far lower, even below the crystal.", "The search can miss a real ferroelectric, as in our tests it did NaNO₂, which reverses by turning its groups.", "The remaining notes are on the crystal's structure and ground state.", "The gap in r²SCAN is typically 20 to 30% too narrow, by our tests."], "caution": "Some of these results are doubtful; see the notes after them.", "structure": {"cell": {"a": 6.855, "b": 8.675, "c": 4.69, "beta": 101.52}, "sites": [["Ca", "2a", 0, 0, 0], ["Zr", "2a", 0, 0.6084, 0], ["Si", "4c", 0.2132, 0.2858, 0.4186], ["O", "2b", 0, 0.2338, 0.5], ["O", "4c", 0.1247, 0.7929, 0.2802], ["O", "4c", 0.1909, 0.4469, 0.2366], ["O", "4c", 0.235, 0.6464, 0.7872]], "relaxed_in": "r²SCAN", "starting_structure": "a measured one from the Crystallography Open Database"}, "values": {"spontaneous_polarisation_μC_per_cm2": null, "switching_barrier_upper_bound_meV_per_atom": null, "polar_well_depth_upper_bound_meV_per_atom": null, "ideal_switching_field_upper_bound_MV_per_cm": null}, "ground_state": {"method": "r²SCAN", "program": "dft", "energy_above_hull_meV_per_atom": 9, "magnetic_order": "none"}, "notes_on_the_results": {"notes": ["This run failed a check, so its figures are only in these notes, as calculated, and aren't given as values. The route that was found is so long and so high that it says little of the crystal's own polarisation.", "The polarisation came out as 132 μC/cm², along −b. The polarisation is the change from the reference, a non-polar structure halfway to the reversed crystal, on the one branch that the Berry phase follows over 10 points of a path from there to the crystal, which are interpolated and not relaxed. It is the charge that this route carries, and one that moves other atoms, or turns whole molecules, can give another size or the opposite sign.", "Relaxed with its symmetry held, the reference has space group C2/m, and came out 682 meV per atom above the crystal.", "With its own axes and origin, it has a = 7.301 Å, b = 6.455 Å, c = 5.019 Å and beta = 94.12°, with Ca at 2a (0, 0, 0), Zr at 2b (0, 0.5, 0), Si at 4f (0.25, 0.25, 0.5), O at 2c (0, 0, 0.5), O at 4i (0.3366, 0, 0.363) and O at 8j (0.1615, 0.294, 0.2).", "From the reference to the crystal, the crystal's sites move along the polarisation by Ca +1.25, Zr +0.31, Si +0.94, O1 −0.78, O2 +0.49, O3 −0.08 and O4 −0.02 Å, measured from the mean of the O atoms.", "Barrier to reversal: 682 meV per atom, since the reference is the top of the path. Another route could be easier.", "Ideal switching field: 219 MV/cm, from the path's steepest slope of the energy against the polarisation, with the whole crystal turning over at once. That is 3.3 times the path's mean slope, against 1.5 in a simple double well. Much of it may therefore arise because the points between the ends aren't relaxed. Real crystals switch at far lower fields, by moving the walls between domains, if they don't break down first.", "The path has a gap at every point that was calculated, and the reference's is 2.49 eV.", "The search found only far references, which take a large shear, or a shift of over 1.2 Å for some atom or 0.56 Å as a root mean square. A real crystal may well not switch by so long a route.", "A path with a barrier of over 300 meV per atom doesn't show that a field could reverse the crystal."]}, "run_times": {"this_property": ["The learned potential PET-OMat, screening of polarisation-switching paths (11 atoms, 2 paths): 19 s on 4 vCPUs (AMD EPYC).", "r²SCAN relaxation, 2 runs (11 atoms): 8 s (96 k-points, 2 steps) and 18 s (75 k-points, 11 steps) on 4 vCPUs (AMD EPYC).", "r²SCAN single point (11 atoms, 320 k-points): 13 s on 4 vCPUs (AMD EPYC).", "r²SCAN single point with band energies (11 atoms, 96 k-points, bands at 161 k-points): 10 s on 16 vCPUs (AMD EPYC).", "r²SCAN single point with band energies (11 atoms, 96 k-points, bands at 5 k-points): 7 s on 4 vCPUs (AMD EPYC).", "r²SCAN single point with Berry-phase polarisation, 10 runs (11 atoms, 7×7×7 k-mesh): 40 to 60 s each on 4 vCPUs (AMD EPYC), summing to 9.1 min.", "Together these used 43 vCPU-minutes."]}}